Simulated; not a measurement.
{"reaction": "Ru(CO)4(thf) → Ru(CO)4 + THF", "what": "Loss of thf from tetracarbonyl(tetrahydrofuran)ruthenium as a neutral molecule, in the gas", "ligands": {"CO": "carbonyl", "thf": "tetrahydrofuran"}, "about": "Each species is calculated as one uncharged molecule in vacuum, in its lowest form found, whatever its form in a real solid, liquid or vapour. Molecules are chosen to fill series, and some have never been made.", "series": ["Loss of L from Ru(CO)4L as a neutral molecule, in the gas"], "method": {"program": "Our DFT code, in Gaussian basis sets, with all electrons and scalar relativity (X2C).", "structures": "Shapes, conformers and spins were searched with the learned potential OrbMol-v2. The lowest few of each spin were then relaxed in PBE0-D3(BJ), which also gave the harmonic vibrations. That used x2c-TZVPPall on C and H, and the energies' basis on other atoms.", "energies": "Single points on those structures, each with a search for lower electronic states, in x2c-TZVPPall (quadruple zeta from K on) with added diffuse functions, and with no counterpoise correction. Open shells are unrestricted, and so is a singlet where that lowers it. Each species has the spin that is lowest in ωB97M-V, which is the main method. ωB97M(2) is a double hybrid. Its second-order term can fail badly for a partly filled d shell, above all in the first row.", "CCSD(T)": "On restricted Hartree–Fock orbitals, in x2c-TZVPPall, plus MP2's change on going to x2c-QZVPPall with added diffuse functions. Hf to Hg instead have cc-pwCVTZ-PP and cc-pwCVQZ-PP, with core potentials. The valence is correlated, with any shells just under it, and the rest is frozen. It isn't extrapolated to a complete basis.", "ωB97M-V in PySCF": "A repeat in a second code, PySCF, on the same structures, in def2-TZVPPD, which has core potentials beyond Kr and otherwise no relativity.", "thermal_terms": "An ideal gas at 1 bar, of rigid rotors with PBE0-D3(BJ)'s unscaled harmonic vibrations. The entropy of modes under about 100 cm⁻¹ is damped by Grimme's formula. Only one conformer counts, so entropies and free energies of floppy molecules are rough. All the methods share these terms, and the spin–orbit shift.", "charges_and_bond_orders": "Intrinsic charges and spin populations come from our DFT code's own form of intrinsic atomic orbitals, and bond orders are Wiberg–Mayer indices in similar orbitals.", "spin_orbit_coupling": "Its shift is that of self-consistent two-component PBE0, in a triple-zeta basis with spin–orbit core potentials on heavy atoms. A light degenerate radical has its first-order lowering instead, and a free F, Cl or Br atom has its hydride's shift plus that lowering (an atom's from our DFT code's built-in PBE atom)."}, "check_against_measurements": "On 25 measured binding enthalpies of neutral ligands (mostly CO on transition metals, and amines and ethers on group 13), ωB97M-V is off by a mean of 13 kJ/mol (12%), and misses the marks that were set beforehand. Its changes between like molecules are 52% off, and 23 of the 27 clear ones have the right sign. The other methods' mean errors are PBE0-D3(BJ) 14% (a miss), r²SCAN-D4 17% (a miss), ωB97M(2) 27% (a miss), CCSD(T) 9.9% on 18. CCSD(T)'s leaves out 2 cases with a free Cu atom or opposed spins, withheld by a rule made after this check showed that such values can be far off.", "check_of_the_search": "Of 139 random reactions that were searched again, with 2.5 times the effort and other random starts, 0 of 263 species and 2 of 32 saddles came out over 4 kJ/mol lower. The largest fall in a barrier was 41 kJ/mol (13%). The reaction enthalpies moved by a mean of 0.1 kJ/mol (0.04%). That leaves out 1 whose repeat hadn't ended.", "products_less_reactants": {"enthalpy_at_298_K_kJ_per_mol": {"ωB97M-V": 62.1, "PBE0-D3(BJ)": 56.3, "r²SCAN-D4": 65.0, "ωB97M(2)": 69.4, "CCSD(T)": 61.9, "ωB97M-V in PySCF": 65.2}, "agreement": "The 6 values agree on its sign. They span 13 kJ/mol, or 21% of ωB97M-V's.", "its_parts_kJ_per_mol": {"ωB97M-V electronic energy": 68.4, "spin–orbit shift": 0.1, "PBE0-D3(BJ) zero-point energy": -5.4, "heating to 298 K": -1.1}, "PBE0-D3(BJ)_entropy_at_298_K_J_per_mol_K": 167, "ωB97M-V_Gibbs_energy_at_1_bar_kJ_per_mol": {"298 K": 12, "500 K": -24, "700 K": -59}, "D3(BJ)_dispersion's_part_of_PBE0's_value_kJ_per_mol": 21.2}, "the_broken_bond_in_PBE0-D3(BJ)": {"ligand": "thf", "distances_Å": {"Ru–O": 2.191}, "bond_order": 0.22, "relaxed_force_constant_N_per_m": 119, "ligand's_intrinsic_charge_e": 0.16, "ligand's_Bader_charge_e": 0.09, "electronic_energy_to_part_the_unrelaxed_fragments_kJ_per_mol": 133, "their_relaxation_afterwards_kJ_per_mol": {"the rest": -68, "the ligand": -2}}, "ceilings_on_the_rate": {"method": "A rough ceiling, as no path was searched: the equilibrium constant, times the rate at which the two products would rejoin if every collision of hard spheres 5 Å across did so, and at most kT/h. A barrier to rejoining, a change of spin or the need to line up makes the real rate lower, perhaps by powers of ten. It's the forward rate alone, in the high-pressure limit, so a small molecule at a reactor's pressure can be far slower, and a surface far faster. The rates aren't checked against measurements, and an error of 10 kJ/mol changes one 8-fold at 300 °C. The methods share their entropies, whose error can be tenfold too, and isn't in the spread.", "200 °C": {"log10_of_the_rate_per_s": {"ωB97M-V": 11.8, "PBE0-D3(BJ)": 12.4, "r²SCAN-D4": 11.5, "ωB97M(2)": 11.0, "CCSD(T)": 11.8}, "spread_across_methods_in_powers_of_ten": 1.4, "in_ωB97M-V": {"set_by": "the products' parting", "ΔH_kJ_per_mol": 59, "log10_of_the_prefactor_of_exp(−ΔH/RT)_per_s": 18.4}}, "300 °C": {"log10_of_the_rate_per_s": {"ωB97M-V": 13.0, "PBE0-D3(BJ)": 13.1, "r²SCAN-D4": 12.7, "ωB97M(2)": 12.3, "CCSD(T)": 13.0}, "spread_across_methods_in_powers_of_ten": 0.7, "at the cap that kT/h sets": ["PBE0-D3(BJ)"], "in_ωB97M-V": {"set_by": "the products' parting", "ΔH_kJ_per_mol": 58, "log10_of_the_prefactor_of_exp(−ΔH/RT)_per_s": 18.3}}, "400 °C": "In every method it's at the cap that kT/h sets, 10^13.1 per s, so the energies don't limit it."}, "species": [{"species": "Ru(CO)4(thf)", "name": "tetracarbonyl(tetrahydrofuran)ruthenium", "formula": "C8H8O5Ru", "spin": "singlet", "spins_tried": ["singlet", "triplet"], "starts_relaxed": {"by the learned potential": 30, "by DFT, until clearly higher": 7}, "in_PBE0-D3(BJ)": {"bonds_to_the_centre": [{"ligand": "CO", "count": 3, "distances_Å": {"Ru–C": 1.939}, "bond_order": 0.83, "relaxed_force_constant_N_per_m": 216, "ligand's_intrinsic_charge_e": -0.22}, {"ligand": "CO", "count": 1, "distances_Å": {"Ru–C": 1.849}, "bond_order": 1.11, "relaxed_force_constant_N_per_m": 370, "ligand's_intrinsic_charge_e": -0.06}, {"ligand": "thf", "count": 1, "distances_Å": {"Ru–O": 2.191}, "bond_order": 0.22, "relaxed_force_constant_N_per_m": 119, "ligand's_intrinsic_charge_e": 0.16}], "angles_degrees": {"C–Ru–C": [90, 117, 121, 122], "C–Ru–O": [89, 90, 91, 179]}, "centre's_charge_e": {"intrinsic": 0.54, "Bader": 0.77}, "dipole_moment_D": 6.05, "highest_filled_level_eV": -6.16, "orbital_gap_eV": 4.39, "zero_point_energy_kJ_per_mol": 399.0, "entropy_at_298_K_J_per_mol_K": 538, "strongest_harmonic_infrared_bands_[cm⁻¹,km/mol]": [[613, 123], [2052, 1364], [2060, 1305], [2077, 539], [2158, 329]], "atoms_Å": "Ru 0.000 0.000 0.000; C 0.350 0.398 -1.865; O 0.594 0.632 -2.958; C -0.354 1.401 1.299; O -0.498 2.223 2.080; C 1.810 0.118 0.359; O 2.928 0.194 0.574; C -0.010 -1.830 0.647; O 0.055 -2.900 1.043; C -4.120 -0.850 -1.432; C -3.987 0.643 -1.715; C -2.902 1.075 -0.745; O -2.139 -0.117 -0.458; C -2.685 -1.240 -1.167; H -4.553 -1.406 -2.263; H -4.730 -1.025 -0.544; H -4.914 1.193 -1.563; H -3.662 0.803 -2.744; H -2.226 1.825 -1.151; H -3.303 1.435 0.205; H -2.563 -2.117 -0.533; H -2.119 -1.387 -2.092"}}, {"species": "Ru(CO)4", "name": "tetracarbonylruthenium", "formula": "C4O4Ru", "spin": "singlet", "spins_tried": ["singlet", "triplet"], "starts_relaxed": {"by the learned potential": 22, "by DFT, until clearly higher": 2}, "in_PBE0-D3(BJ)": {"bonds_to_the_centre": [{"ligand": "CO", "count": 2, "distances_Å": {"Ru–C": 1.939}, "bond_order": 0.83, "relaxed_force_constant_N_per_m": 220, "ligand's_intrinsic_charge_e": -0.02}, {"ligand": "CO", "count": 2, "distances_Å": {"Ru–C": 1.909}, "bond_order": 0.94, "relaxed_force_constant_N_per_m": 242, "ligand's_intrinsic_charge_e": -0.09}], "angles_degrees": {"C–Ru–C": [92, 141, 168]}, "centre's_charge_e": {"intrinsic": 0.21, "Bader": 0.61}, "dipole_moment_D": 0.98, "highest_filled_level_eV": -6.85, "orbital_gap_eV": 3.72, "zero_point_energy_kJ_per_mol": 86.2, "entropy_at_298_K_J_per_mol_K": 409, "strongest_harmonic_infrared_bands_[cm⁻¹,km/mol]": [[395, 57], [592, 73], [613, 57], [2081, 1860], [2114, 2172]], "atoms_Å": "Ru 0.000 0.000 0.000; C -1.089 0.712 1.438; O -1.777 1.059 2.270; C 1.419 -0.431 1.202; O 2.346 -0.505 1.862; C -0.561 1.379 -1.195; O -0.722 2.298 -1.850; C 0.827 -1.002 -1.440; O 1.247 -1.646 -2.273"}}, {"species": "THF", "name": "tetrahydrofuran", "formula": "C4H8O", "smiles": "C1CCOC1", "spin": "singlet"}], "run_times": ["search over shapes, conformers and spins, with the learned potential OrbMol-v2, 3 runs (9 to 22 atoms): 16 to 176 s each on 4 vCPUs (AMD EPYC, Intel Xeon).", "PBE0-D3(BJ) relaxations and vibrations, in our DFT code (22 atoms): 993 s on 16 vCPUs (AMD EPYC).", "single points in four functionals, with PBE0's charges and bond orders, in our DFT code (22 atoms): 184 s on 16 vCPUs (AMD EPYC).", "PBE0-D3(BJ) relaxations and vibrations, in our DFT code, 2 runs (9 to 13 atoms): 22 to 430 s each on 4 vCPUs (AMD EPYC).", "single points in four functionals, with PBE0's charges and bond orders, in our DFT code, 3 runs (9 to 13 atoms): 46 to 379 s each on 4 vCPUs (AMD EPYC, Intel Xeon).", "PBE0-D3(BJ) relaxation along soft imaginary modes, and vibrations, in our DFT code (9 atoms): 1,158 s on 4 vCPUs (Intel Xeon).", "PBE0 single points without and with spin–orbit coupling, in our DFT code (22 atoms): 35 s on 8 vCPUs (AMD EPYC).", "CCSD(T) in a triple-zeta basis, and MP2 in a quadruple-zeta one, in our DFT code (22 atoms): 53 s on one H200.", "PBE0 single points without and with spin–orbit coupling, in our DFT code, 2 runs (9 to 13 atoms): 5 to 28 s each on 4 vCPUs (AMD EPYC, Intel Xeon).", "CCSD(T) in a triple-zeta basis, and MP2 in a quadruple-zeta one, in our DFT code, 2 runs (9 to 13 atoms): 18 to 117 s each on 16 vCPUs (AMD EPYC).", "PBE0-D3(BJ) single points of the two unrelaxed fragments, in our DFT code (9 atoms): 32 s on 8 vCPUs (AMD EPYC)."]}